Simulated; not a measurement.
{"formula": "EuIrGe3", "space_group": "I4mm", "property": "magnetic ground state among collinear orders", "method": {"name": "r²SCAN", "program": "dft", "known_error": "On compounds whose moments are Eu's in our tests, it told rightly whether a magnet has a net moment or is an antiferromagnet in 40 of 65, gave a net moment to 25 of the 51 antiferromagnets, and gave moments to all 6 that have no magnetic order. Its competing phases and elements may have used one too. Put on one zero, their energies agreed within 0.13 meV per atom in nine of ten, but about one magnetic run in fifty ended in another state."}, "notes": ["The moments are spins alone, and a site's is that within a sphere whose radius is about 0.4 of its atom's shortest bond.", "The values with spin–orbit coupling rest on a further run, with no atom moved and the spins started along c. All the others leave it out.", "r²SCAN puts Eu's filled 4f levels too high, which narrows the gap of a compound of divalent Eu or closes it, and its volume can be 5% too small.", "r²SCAN can choose the wrong magnetic order in a metal."], "caution": "Some of these results are doubtful; see the notes after them.", "values": {"magnetic_order": "antiferromagnetic", "kind_of_order_is_decided_in_this_method": true, "net_moment_μB_per_formula_unit": 0.0, "site_moments_μB": {"Eu": [6.75, -6.75]}, "with_spin_orbit": {"sizes_of_spin_moments_μB": {"Eu": 6.71}}, "without_it_on_the_same_k_points": {"sizes_of_spin_moments_μB": {"Eu": 6.75}}, "list_of_orders": [{"order": "the ground state's order (spins opposed in half of the Eu–Eu pairs at 4.43 Å and half at 5.92 Å)", "energy_meV_per_magnetic_atom": -9.6}, {"order": "spins opposed in none of the Eu–Eu pairs at 4.43 Å and all at 5.92 Å", "energy_meV_per_magnetic_atom": -7.4}, {"order": "spins opposed in all of the Eu–Eu pairs at 4.43 Å and half at 5.92 Å", "energy_meV_per_magnetic_atom": -4.9}, {"order": "parallel spins", "energy_meV_per_magnetic_atom": 0}]}, "measured": ["The measured magnetic order of its Eu atoms is antiferromagnetic, cycloidal, with k = (0.012, 0.012, 0.8), at 2.4 K, by resonant x-ray diffraction, on a single crystal (Matsumura et al., arXiv:2206.06596, 2022).", "A real order can be non-collinear, or repeat over a longer distance than any of the few arrangements that are calculated.", "Measured: saturation moment per atom 1.4 μB (single crystal, in a saturating field, high-field magnetization)."], "structure": {"cell": {"a": 4.426, "c": 10.055}, "sites": [["Eu", "2a", 0, 0, 0], ["Ir", "2a", 0, 0, 0.346], ["Ge", "2a", 0, 0, 0.5831], ["Ge", "4b", 0, 0.5, 0.2414]], "relaxed_in": "r²SCAN", "starting_structure": "a calculated one from the Materials Project"}, "ground_state": {"method": "r²SCAN", "program": "dft", "energy_above_hull_meV_per_atom": 0}, "notes_on_the_results": {"notes": ["By their coarse meshes of k-points, the list's energies can be several meV off.", "Spins are opposed in half of the Eu–Eu pairs at 4.43 Å and in half at 5.92 Å. The spins form alternating (101) layers, 4.1 Å apart.", "This is the lowest state found from four collinear starts. The list's distances and energies, per Eu, are from rougher runs with fewer k-points, on the structure relaxed from parallel spins. With the full k-points, and relaxed only where that promised a gain, this state lies 8.2 meV per Eu below parallel spins. Relaxing this order promised next to no gain, so its structure is the one to which the parallel start relaxed.", "Spin–orbit coupling takes the ground state's density of states at the Fermi level from 0.46 to 0.58 per eV per atom."]}}